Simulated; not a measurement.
{"formula": "Au6Zn2Ge", "space_group": "C2/m", "property": "Bader charges", "method": {"name": "r²SCAN, with Bader's analysis of the density", "program": "our DFT code", "known_error": "In our tests on over 100 crystals, our DFT code's and VASP's mean charges of an element differed by 0.01 e in the median, and by about 0.3 e at most, in perchlorates, where our DFT code's match a calculation with all the electrons."}, "notes": ["Sites are numbered by element in the order of the structure's list, and are given only where an element's atoms differ by 0.05 e or more.", "A Bader charge is not an oxidation state: in a salt it's usually smaller, and in an alloy it also counts how the atoms share the space.", "Our own script averages the atoms' charges, and gives any maximum of the density on a bond between two like atoms of a non-metal or metalloid to those atoms.", "Electrons between the atoms, as in an electride, count as an atom's unless the density has a maximum there.", "The values leave out spin–orbit coupling."], "values": {"mean_charges_e": {"Au": -0.31, "Zn": 0.67, "Ge": 0.52}, "charges_of_unlike_sites_e": {"Au1": -0.28, "Au2": -0.4, "Au3": -0.24}, "mean_basin_volumes_Å3": {"Au": 19.3, "Zn": 11.7, "Ge": 14.6}}, "structure": {"cell": {"a": 9.499, "b": 4.024, "c": 8.213, "beta": 101.28}, "sites": [["Au", "4i", 0.0304, 0, 0.3225], ["Au", "4i", 0.3435, 0, 0.0884], ["Au", "4i", 0.3432, 0, 0.4369], ["Zn", "4i", 0.2885, 0, 0.7529], ["Ge", "2a", 0, 0, 0]], "relaxed_in": "r²SCAN", "starting_structure": "a calculated one from the Alexandria database"}, "ground_state": {"method": "r²SCAN", "program": "our DFT code", "energy_above_hull_meV_per_atom": 90, "magnetic_order": "none"}, "run_times": {"this_property": ["Our DFT code, r²SCAN single point with Bader charges (9 atoms, 588 k-points): 19 s on 16 vCPUs (AMD EPYC)."]}}